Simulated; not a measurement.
{"material": "amorphous Nb₀.₆Y₀.₄O₁.₈N₀.₂ on 4H-SiC", "family": "amorphous insulators on GaN and silicon carbide", "design": {"channel": "4H-SiC", "host": "Nb", "guest": "Y", "share": 0.4, "nitrogen": 0.1}, "what": "one periodic stack of amorphous Nb₀.₆Y₀.₄O₁.₈N₀.₂ and 4H-SiC(0001), with two interfaces", "formula": "Nb19Y13C120H24N8O67Si120", "method": "Quenched from the melt with the learned potential PET-MAD, and partly relaxed in r²SCAN with the channel's inner planes held. The barriers use this stack's line-up, HSE06 edges for the channel, and dielectric-dependent PBE0 edges for the vibrating glass. The channel is two mirrored halves, whose backs are capped with hydrogen and face each other across a gap.", "check_against_measurements": {"summary": "Barriers for holes were compared with 18 photoemission values from three groups, mostly of simple oxides on GaN. A change of insulator within one group's values was 0.63 eV off, against 1.03 eV for predicting no change, but among the metal oxides alone it was hardly better than predicting no change. Barriers for electrons failed the same check (1.6 eV off, no better than no change), and oxynitrides, the interface's own dipole and the other properties are unchecked.", "properties": {"barrier for holes": {"bar": "missed, with an error in a change of 0.63 eV, where 0.5 was allowed and predicting no change gives 1.03", "least_change_taken_as_resolved": "0.65 eV"}}, "failed": {"barrier for electrons": "an error in a change of 1.63 eV, against a bar of 0.50 and 1.60 for predicting no change"}}, "known_limit": "Against 12 measured cases on GaN and SiC, ten of this method's conduction edges were within about 0.8 eV, as often high as low. MgO's was about 3 eV too low, and that of an oxide of Al and Ti 1.5 eV too high. So a change in the barrier for electrons between insulators was no better than predicting none.", "caveats": ["By our own rule, a cell is partly crystallised if its cations' strongest Bragg peak is over half a perfect crystal's. Glassy ones have 0.15 to 0.4 of it, and some lie between.", "The hybrid's gaps of these glasses can miss those of real films by about 2 eV either way. Silica's is 9.9 eV against a measured 8.9 (Afanas'ev and Stesmans, 2000), and MgO's barriers on GaN are 2.3 eV for holes and 0.1 for electrons, against a measured 1.2 and 2.8 (Supardan and colleagues, 2019)."], "quench_ps": 13.8, "partly_crystallised": false, "strongest_bragg_peak_of_the_cations": 0.232, "barriers_ev": {"electrons": -0.791, "holes": 2.279}, "r2scan_gap_at_one_k_point_ev": 1.162, "largest_force_left_ev_angstrom": 0.429, "structure_from_learned_potential": {"lattice_angstrom": [[9.228, 5.328, 0.0], [-9.228, 5.328, 0.0], [0.0, 0.0, 50.76]], "sites_fractional": [["Si", 0.001, 0.5069, 0.5406], ["Si", 0.1724, 0.8383, 0.5397], ["Si", 0.9984, 0.9931, 0.5398], ["Si", 0.1658, 0.3436, 0.5408], ["Si", 0.3365, 0.6737, 0.5399], ["Si", 0.3348, 0.1725, 0.5396], ["Si", 0.4989, 0.5019, 0.539], ["Si", 0.6657, 0.8336, 0.5391], ["Si", 0.5021, 0.0034, 0.539], ["Si", 0.6641, 0.3337, 0.5415], ["Si", 0.8323, 0.6655, 0.5406], ["Si", 0.8371, 0.1668, 0.5406], ["C", 0.1694, 0.671, 0.5273], ["C", 0.336, 0.0061, 0.5274], ["C", 0.1644, 0.17, 0.529], ["C", 0.3332, 0.5041, 0.5276], ["C", 0.502, 0.8375, 0.5268], ["C", 0.5004, 0.3358, 0.5272], ["C", 0.6669, 0.6675, 0.5273], ["C", 0.8347, 0.9991, 0.5277], ["C", 0.6698, 0.1697, 0.5282], ["C", 0.8307, 0.499, 0.5282], ["C", 0.0017, 0.8309, 0.5274], ["C", 0.9997, 0.3375, 0.528], ["Si", 0.167, 0.6673, 0.4904], ["Si", 0.3337, 0.0011, 0.4902], ["Si", 0.166, 0.1675, 0.4908], ["Si", 0.3329, 0.5006, 0.4904], ["Si", 0.5002, 0.8339, 0.49], ["Si", 0.5004, 0.3337, 0.4902], ["Si", 0.6668, 0.6666, 0.4903], ["Si", 0.8335, 0.9998, 0.4904], ["Si", 0.6675, 0.1677, 0.4907], ["Si", 0.8326, 0.4994, 0.4908], ["Si", 0.0001, 0.8324, 0.4903], ["Si", 0.9999, 0.3342, 0.4907], ["C", 0.1667, 0.5, 0.478], ["C", 0.3333, 0.8333, 0.478], ["C", 0.1667, 1.0, 0.478], ["C", 0.3333, 0.3333, 0.478], ["C", 0.5, 0.6667, 0.478], ["C", 0.5, 0.1667, 0.478], ["C", 0.6667, 0.5, 0.478], ["C", 0.8333, 0.8333, 0.478], ["C", 0.6667, 1.0, 0.478], ["C", 0.8333, 0.3333, 0.478], ["C", 0.0, 0.6667, 0.478], ["C", 0.0, 0.1667, 0.478], ["Si", 0.1667, 0.5, 0.4407], ["Si", 0.3333, 0.8333, 0.4407], ["Si", 0.1667, 1.0, 0.4407], ["Si", 0.3333, 0.3333, 0.4407], ["Si", 0.5, 0.6667, 0.4407], ["Si", 0.5, 0.1667, 0.4407], ["Si", 0.6667, 0.5, 0.4407], ["Si", 0.8333, 0.8333, 0.4407], ["Si", 0.6667, 1.0, 0.4407], ["Si", 0.8333, 0.3333, 0.4407], ["Si", 0.0, 0.6667, 0.4407], ["Si", 0.0, 0.1667, 0.4407], ["C", 0.1667, 0.6667, 0.4282], ["C", 0.3333, 0.0, 0.4282], ["C", 0.1667, 0.1667, 0.4282], ["C", 0.3333, 0.5, 0.4282], ["C", 0.5, 0.8333, 0.4282], ["C", 0.5, 0.3333, 0.4282], ["C", 0.6667, 0.6667, 0.4282], ["C", 0.8333, 0.0, 0.4282], ["C", 0.6667, 0.1667, 0.4282], ["C", 0.8333, 0.5, 0.4282], ["C", 0.0, 0.8333, 0.4282], ["C", 0.0, 0.3333, 0.4282], ["Si", 0.1667, 0.6667, 0.3911], ["Si", 0.3333, 0.0, 0.3911], ["Si", 0.1667, 0.1667, 0.3911], ["Si", 0.3333, 0.5, 0.3911], ["Si", 0.5, 0.8333, 0.3911], ["Si", 0.5, 0.3333, 0.3911], ["Si", 0.6667, 0.6667, 0.3911], ["Si", 0.8333, 0.0, 0.3911], ["Si", 0.6667, 0.1667, 0.3911], ["Si", 0.8333, 0.5, 0.3911], ["Si", 0.0, 0.8333, 0.3911], ["Si", 0.0, 0.3333, 0.3911], ["C", 1.0, 0.5, 0.3788], ["C", 0.1667, 0.8333, 0.3788], ["C", 0.0, 0.0, 0.3788], ["C", 0.1667, 0.3333, 0.3788], ["C", 0.3333, 0.6667, 0.3788], ["C", 0.3333, 0.1667, 0.3788], ["C", 0.5, 0.5, 0.3788], ["C", 0.6667, 0.8333, 0.3788], ["C", 0.5, 1.0, 0.3788], ["C", 0.6667, 0.3333, 0.3788], ["C", 0.8333, 0.6667, 0.3788], ["C", 0.8333, 0.1667, 0.3788], ["Si", 1.0, 0.5, 0.3415], ["Si", 0.1667, 0.8333, 0.3415], ["Si", 0.0, 0.0, 0.3415], ["Si", 0.1667, 0.3333, 0.3415], ["Si", 0.3333, 0.6667, 0.3415], ["Si", 0.3333, 0.1667, 0.3415], ["Si", 0.5, 0.5, 0.3415], ["Si", 0.6667, 0.8333, 0.3415], ["Si", 0.5, 1.0, 0.3415], ["Si", 0.6667, 0.3333, 0.3415], ["Si", 0.8333, 0.6667, 0.3415], ["Si", 0.8333, 0.1667, 0.3415], ["C", 0.1667, 0.6667, 0.329], ["C", 0.3333, 0.0, 0.329], ["C", 0.1667, 0.1667, 0.329], ["C", 0.3333, 0.5, 0.329], ["C", 0.5, 0.8333, 0.329], ["C", 0.5, 0.3333, 0.329], ["C", 0.6667, 0.6667, 0.329], ["C", 0.8333, 0.0, 0.329], ["C", 0.6667, 0.1667, 0.329], ["C", 0.8333, 0.5, 0.329], ["C", 0.0, 0.8333, 0.329], ["C", 0.0, 0.3333, 0.329], ["H", 0.1667, 0.6667, 0.308], ["H", 0.3333, 0.0, 0.308], ["H", 0.1667, 0.1667, 0.308], ["H", 0.3333, 0.5, 0.308], ["H", 0.5, 0.8333, 0.308], ["H", 0.5, 0.3333, 0.308], ["H", 0.6667, 0.6667, 0.308], ["H", 0.8333, 0.0, 0.308], ["H", 0.6667, 0.1667, 0.308], ["H", 0.8333, 0.5, 0.308], ["H", 0.0, 0.8333, 0.308], ["H", 0.0, 0.3333, 0.308], ["Si", 0.0003, 0.5069, 0.9996], ["Si", 0.1693, 0.8349, 0.0007], ["Si", 0.9933, 0.9932, 0.9994], ["Si", 0.1715, 0.341, 0.9991], ["Si", 0.3301, 0.6688, 0.9998], ["Si", 0.329, 0.1704, 0.9993], ["Si", 0.5069, 0.508, 0.9988], ["Si", 0.6648, 0.8399, 0.9992], ["Si", 0.4959, 0.0038, 0.0004], ["Si", 0.6676, 0.3329, 0.9997], ["Si", 0.8328, 0.6653, 0.9999], ["Si", 0.8427, 0.1719, 0.0002], ["C", 0.1666, 0.6688, 0.0131], ["C", 0.3314, 0.0046, 0.0128], ["C", 0.1612, 0.1675, 0.0115], ["C", 0.3375, 0.5048, 0.0119], ["C", 0.4966, 0.8359, 0.012], ["C", 0.5008, 0.336, 0.0112], ["C", 0.6699, 0.6734, 0.0121], ["C", 0.8332, 0.0015, 0.0127], ["C", 0.6693, 0.1676, 0.0119], ["C", 0.8314, 0.4994, 0.0127], ["C", 0.0004, 0.8318, 0.0121], ["C", 0.0051, 0.3414, 0.012], ["Si", 0.1666, 0.6668, 0.0498], ["Si", 0.3329, 0.0008, 0.0496], ["Si", 0.1653, 0.1667, 0.049], ["Si", 0.3341, 0.5008, 0.0492], ["Si", 0.4994, 0.8335, 0.0493], ["Si", 0.5002, 0.3339, 0.0489], ["Si", 0.6672, 0.6679, 0.0492], ["Si", 0.8334, 0.0001, 0.0495], ["Si", 0.6672, 0.1668, 0.0493], ["Si", 0.8329, 0.4997, 0.0496], ["Si", 1.0, 0.8331, 0.0494], ["Si", 0.0012, 0.3349, 0.0493], ["C", 0.1667, 0.5, 0.0619], ["C", 0.3333, 0.8333, 0.0619], ["C", 0.1667, 1.0, 0.0619], ["C", 0.3333, 0.3333, 0.0619], ["C", 0.5, 0.6667, 0.0619], ["C", 0.5, 0.1667, 0.0619], ["C", 0.6667, 0.5, 0.0619], ["C", 0.8333, 0.8333, 0.0619], ["C", 0.6667, 1.0, 0.0619], ["C", 0.8333, 0.3333, 0.0619], ["C", 0.0, 0.6667, 0.0619], ["C", 0.0, 0.1667, 0.0619], ["Si", 0.1667, 0.5, 0.0992], ["Si", 0.3333, 0.8333, 0.0992], ["Si", 0.1667, 1.0, 0.0992], ["Si", 0.3333, 0.3333, 0.0992], ["Si", 0.5, 0.6667, 0.0992], ["Si", 0.5, 0.1667, 0.0992], ["Si", 0.6667, 0.5, 0.0992], ["Si", 0.8333, 0.8333, 0.0992], ["Si", 0.6667, 1.0, 0.0992], ["Si", 0.8333, 0.3333, 0.0992], ["Si", 0.0, 0.6667, 0.0992], ["Si", 0.0, 0.1667, 0.0992], ["C", 0.1667, 0.6667, 0.1116], ["C", 0.3333, 0.0, 0.1116], ["C", 0.1667, 0.1667, 0.1116], ["C", 0.3333, 0.5, 0.1116], ["C", 0.5, 0.8333, 0.1116], ["C", 0.5, 0.3333, 0.1116], ["C", 0.6667, 0.6667, 0.1116], ["C", 0.8333, 0.0, 0.1116], ["C", 0.6667, 0.1667, 0.1116], ["C", 0.8333, 0.5, 0.1116], ["C", 0.0, 0.8333, 0.1116], ["C", 0.0, 0.3333, 0.1116], ["Si", 0.1667, 0.6667, 0.1488], ["Si", 0.3333, 0.0, 0.1488], ["Si", 0.1667, 0.1667, 0.1488], ["Si", 0.3333, 0.5, 0.1488], ["Si", 0.5, 0.8333, 0.1488], ["Si", 0.5, 0.3333, 0.1488], ["Si", 0.6667, 0.6667, 0.1488], ["Si", 0.8333, 0.0, 0.1488], ["Si", 0.6667, 0.1667, 0.1488], ["Si", 0.8333, 0.5, 0.1488], ["Si", 0.0, 0.8333, 0.1488], ["Si", 0.0, 0.3333, 0.1488], ["C", 1.0, 0.5, 0.1611], ["C", 0.1667, 0.8333, 0.1611], ["C", 0.0, 0.0, 0.1611], ["C", 0.1667, 0.3333, 0.1611], ["C", 0.3333, 0.6667, 0.1611], ["C", 0.3333, 0.1667, 0.1611], ["C", 0.5, 0.5, 0.1611], ["C", 0.6667, 0.8333, 0.1611], ["C", 0.5, 1.0, 0.1611], ["C", 0.6667, 0.3333, 0.1611], ["C", 0.8333, 0.6667, 0.1611], ["C", 0.8333, 0.1667, 0.1611], ["Si", 1.0, 0.5, 0.1984], ["Si", 0.1667, 0.8333, 0.1984], ["Si", 0.0, 0.0, 0.1984], ["Si", 0.1667, 0.3333, 0.1984], ["Si", 0.3333, 0.6667, 0.1984], ["Si", 0.3333, 0.1667, 0.1984], ["Si", 0.5, 0.5, 0.1984], ["Si", 0.6667, 0.8333, 0.1984], ["Si", 0.5, 1.0, 0.1984], ["Si", 0.6667, 0.3333, 0.1984], ["Si", 0.8333, 0.6667, 0.1984], ["Si", 0.8333, 0.1667, 0.1984], ["C", 0.1667, 0.6667, 0.2108], ["C", 0.3333, 0.0, 0.2108], ["C", 0.1667, 0.1667, 0.2108], ["C", 0.3333, 0.5, 0.2108], ["C", 0.5, 0.8333, 0.2108], ["C", 0.5, 0.3333, 0.2108], ["C", 0.6667, 0.6667, 0.2108], ["C", 0.8333, 0.0, 0.2108], ["C", 0.6667, 0.1667, 0.2108], ["C", 0.8333, 0.5, 0.2108], ["C", 0.0, 0.8333, 0.2108], ["C", 0.0, 0.3333, 0.2108], ["H", 0.1667, 0.6667, 0.2319], ["H", 0.3333, 0.0, 0.2319], ["H", 0.1667, 0.1667, 0.2319], ["H", 0.3333, 0.5, 0.2319], ["H", 0.5, 0.8333, 0.2319], ["H", 0.5, 0.3333, 0.2319], ["H", 0.6667, 0.6667, 0.2319], ["H", 0.8333, 0.0, 0.2319], ["H", 0.6667, 0.1667, 0.2319], ["H", 0.8333, 0.5, 0.2319], ["H", 0.0, 0.8333, 0.2319], ["H", 0.0, 0.3333, 0.2319], ["O", 0.2454, 0.6388, 0.75], ["O", 0.9133, 0.505, 0.8662], ["O", 0.3159, 0.5981, 0.6982], ["Y", 0.6948, 0.1637, 0.5995], ["O", 0.3068, 0.3761, 0.9035], ["O", 0.6508, 0.819, 0.5714], ["O", 0.6257, 0.3421, 0.6319], ["O", 0.1846, 0.8325, 0.9682], ["O", 0.7303, 0.7887, 0.6175], ["O", 0.1451, 0.8109, 0.9193], ["O", 0.1186, 0.4607, 0.8739], ["Nb", 0.538, 0.6713, 0.5967], ["O", 0.0078, 0.016, 0.6265], ["N", 0.8977, 0.3659, 0.6184], ["Y", 0.3114, 0.0172, 0.9401], ["O", 0.0301, 0.195, 0.6727], ["Nb", 0.5057, 0.4185, 0.6566], ["Nb", 0.9052, 0.3655, 0.8903], ["O", 0.3352, 0.1906, 0.5724], ["O", 0.047, 0.1082, 0.8697], ["O", 0.352, 0.4575, 0.6587], ["O", 0.3378, 0.8201, 0.6668], ["Nb", 0.1136, 0.652, 0.8565], ["O", 0.756, 0.2963, 0.9179], ["Y", 0.1354, 0.518, 0.6035], ["Y", 0.1363, 0.168, 0.5934], ["N", 0.4023, 0.6923, 0.6198], ["O", 0.9923, 0.5294, 0.918], ["O", 0.759, 0.0719, 0.6395], ["Y", 0.7576, 0.7737, 0.9383], ["N", 0.9987, 0.5298, 0.9658], ["O", 0.8622, 0.8625, 0.8935], ["Nb", 0.1256, 0.7335, 0.6631], ["O", 0.5453, 0.7127, 0.9161], ["O", 0.3129, 0.1681, 0.9675], ["Y", 0.1906, 0.1317, 0.6586], ["O", 0.1473, 0.5619, 0.6506], ["O", 0.1944, 0.6125, 0.8259], ["Nb", 0.3457, 0.5684, 0.8312], ["O", 0.4731, 0.9513, 0.9159], ["Nb", 0.1547, 0.6696, 0.9419], ["O", 0.8121, 0.0151, 0.9243], ["Y", 0.6747, 0.089, 0.944], ["O", 0.1779, 0.757, 0.616], ["O", 0.2727, 0.3772, 0.8437], ["O", 0.0712, 0.7932, 0.8509], ["Nb", 0.4427, 0.7175, 0.7644], ["O", 0.4871, 0.9943, 0.6214], ["O", 0.9319, 0.6419, 0.6413], ["Y", 0.06, 0.158, 0.943], ["O", 0.0047, 0.9747, 0.572], ["O", 0.8403, 0.1554, 0.5724], ["Nb", 0.8185, 0.4807, 0.9425], ["O", 0.521, 0.5263, 0.967], ["O", 0.0076, 0.2536, 0.906], ["Y", 0.5591, 0.0032, 0.6637], ["O", 0.4383, 0.6153, 0.7979], ["O", 0.1527, 0.9182, 0.6603], ["O", 0.4992, 0.001, 0.5715], ["O", 0.1926, 0.8536, 0.5722], ["Nb", 0.171, 0.314, 0.8784], ["Nb", 0.8424, 0.0313, 0.8877], ["Nb", 0.8277, 0.4329, 0.6425], ["O", 0.8608, 0.8808, 0.6751], ["O", 0.0127, 0.5273, 0.5721], ["O", 0.9733, 0.9685, 0.9673], ["O", 0.5678, 0.7205, 0.7385], ["O", 0.55, 0.5204, 0.6203], ["O", 0.3095, 0.6612, 0.9673], ["Nb", 0.3742, 0.6547, 0.6583], ["O", 0.1852, 0.3524, 0.9666], ["Nb", 0.4995, 0.3494, 0.5951], ["O", 0.8047, 0.3135, 0.6733], ["Nb", 0.4577, 0.7975, 0.8959], ["N", 0.3521, 0.6901, 0.5739], ["O", 0.6465, 0.9262, 0.8787], ["Nb", 0.3563, 0.8464, 0.5968], ["N", 0.4919, 0.4977, 0.5733], ["O", 0.4523, 0.6756, 0.8579], ["O", 0.8644, 0.178, 0.9683], ["O", 0.4995, 0.8937, 0.772], ["Nb", 0.8152, 0.9302, 0.6431], ["Nb", 0.1573, 0.5695, 0.7164], ["O", 0.8283, 0.1983, 0.8698], ["O", 0.0091, 0.3633, 0.7172], ["Y", 0.6692, 0.7543, 0.6992], ["Y", 0.3705, 0.5238, 0.9398], ["O", 0.8255, 0.6501, 0.9676], ["O", 0.2789, 0.6421, 0.918], ["N", 0.6366, 0.321, 0.5758], ["O", 0.2836, 0.7712, 0.8749], ["O", 0.7393, 0.0537, 0.6988], ["O", 0.6337, 0.5493, 0.6802], ["O", 0.7567, 0.5744, 0.9214], ["O", 0.4869, 0.0157, 0.9684], ["N", 0.5747, 0.7997, 0.6646], ["Y", 0.079, 0.9166, 0.8875], ["Y", 0.9893, 0.7901, 0.6002], ["O", 0.6609, 0.8537, 0.9674], ["O", 0.3206, 0.2449, 0.6217], ["O", 0.1759, 0.0815, 0.9171], ["O", 0.8339, 0.6674, 0.5724], ["O", 0.1624, 0.3577, 0.5737], ["Nb", 0.8997, 0.2261, 0.6905], ["O", 0.6797, 0.3307, 0.9668], ["O", 0.4174, 0.2395, 0.6729], ["N", 0.0812, 0.6716, 0.699]]}, "structure_after_r2scan": {"lattice_angstrom": [[9.228, 5.328, 0.0], [-9.228, 5.328, 0.0], [0.0, 0.0, 50.76]], "sites_fractional": [["Si", 0.999, 0.5042, 0.5412], ["Si", 0.1691, 0.8366, 0.5396], ["Si", 0.9971, 0.9925, 0.5402], ["Si", 0.1644, 0.3365, 0.541], ["Si", 0.333, 0.6714, 0.5398], ["Si", 0.3312, 0.168, 0.5385], ["Si", 0.4997, 0.4989, 0.5389], ["Si", 0.6638, 0.8298, 0.5399], ["Si", 0.5013, 0.003, 0.538], ["Si", 0.6646, 0.3297, 0.5404], ["Si", 0.8295, 0.6639, 0.5408], ["Si", 0.8356, 0.1639, 0.54], ["C", 0.1658, 0.6685, 0.5274], ["C", 0.3334, 0.0024, 0.5269], ["C", 0.1625, 0.1667, 0.5283], ["C", 0.3324, 0.5016, 0.5285], ["C", 0.5007, 0.8349, 0.5273], ["C", 0.4992, 0.3324, 0.5269], ["C", 0.6656, 0.6656, 0.5273], ["C", 0.8325, 0.9956, 0.5279], ["C", 0.6693, 0.1671, 0.5273], ["C", 0.8305, 0.4984, 0.5284], ["C", 0.9991, 0.8293, 0.5277], ["C", 0.9997, 0.3359, 0.5283], ["Si", 0.1661, 0.6668, 0.4904], ["Si", 0.333, 0.0003, 0.4899], ["Si", 0.1654, 0.1668, 0.4906], ["Si", 0.3328, 0.5003, 0.4906], ["Si", 0.5003, 0.8333, 0.4901], ["Si", 0.5003, 0.3332, 0.49], ["Si", 0.6667, 0.6665, 0.4902], ["Si", 0.833, 0.9988, 0.4905], ["Si", 0.6676, 0.1672, 0.4902], ["Si", 0.8328, 0.4995, 0.4908], ["Si", 0.9997, 0.832, 0.4904], ["Si", 0.0001, 0.3341, 0.4908], ["C", 0.1667, 0.5, 0.478], ["C", 0.3333, 0.8333, 0.478], ["C", 0.1667, 1.0, 0.478], ["C", 0.3333, 0.3333, 0.478], ["C", 0.5, 0.6667, 0.478], ["C", 0.5, 0.1667, 0.478], ["C", 0.6667, 0.5, 0.478], ["C", 0.8333, 0.8333, 0.478], ["C", 0.6667, 1.0, 0.478], ["C", 0.8333, 0.3333, 0.478], ["C", 0.0, 0.6667, 0.478], ["C", 0.0, 0.1667, 0.478], ["Si", 0.1667, 0.5, 0.4407], ["Si", 0.3333, 0.8333, 0.4407], ["Si", 0.1667, 1.0, 0.4407], ["Si", 0.3333, 0.3333, 0.4407], ["Si", 0.5, 0.6667, 0.4407], ["Si", 0.5, 0.1667, 0.4407], ["Si", 0.6667, 0.5, 0.4407], ["Si", 0.8333, 0.8333, 0.4407], ["Si", 0.6667, 1.0, 0.4407], ["Si", 0.8333, 0.3333, 0.4407], ["Si", 0.0, 0.6667, 0.4407], ["Si", 0.0, 0.1667, 0.4407], ["C", 0.1667, 0.6667, 0.4282], ["C", 0.3333, 0.0, 0.4282], ["C", 0.1667, 0.1667, 0.4282], ["C", 0.3333, 0.5, 0.4282], ["C", 0.5, 0.8333, 0.4282], ["C", 0.5, 0.3333, 0.4282], ["C", 0.6667, 0.6667, 0.4282], ["C", 0.8333, 0.0, 0.4282], ["C", 0.6667, 0.1667, 0.4282], ["C", 0.8333, 0.5, 0.4282], ["C", 0.0, 0.8333, 0.4282], ["C", 0.0, 0.3333, 0.4282], ["Si", 0.1667, 0.6667, 0.3911], ["Si", 0.3333, 0.0, 0.3911], ["Si", 0.1667, 0.1667, 0.3911], ["Si", 0.3333, 0.5, 0.3911], ["Si", 0.5, 0.8333, 0.3911], ["Si", 0.5, 0.3333, 0.3911], ["Si", 0.6667, 0.6667, 0.3911], ["Si", 0.8333, 0.0, 0.3911], ["Si", 0.6667, 0.1667, 0.3911], ["Si", 0.8333, 0.5, 0.3911], ["Si", 0.0, 0.8333, 0.3911], ["Si", 0.0, 0.3333, 0.3911], ["C", 1.0, 0.5, 0.3788], ["C", 0.1667, 0.8333, 0.3788], ["C", 0.0, 0.0, 0.3788], ["C", 0.1667, 0.3333, 0.3788], ["C", 0.3333, 0.6667, 0.3788], ["C", 0.3333, 0.1667, 0.3788], ["C", 0.5, 0.5, 0.3788], ["C", 0.6667, 0.8333, 0.3788], ["C", 0.5, 1.0, 0.3788], ["C", 0.6667, 0.3333, 0.3788], ["C", 0.8333, 0.6667, 0.3788], ["C", 0.8333, 0.1667, 0.3788], ["Si", 1.0, 0.5, 0.3415], ["Si", 0.1667, 0.8333, 0.3415], ["Si", 0.0, 0.0, 0.3415], ["Si", 0.1667, 0.3333, 0.3415], ["Si", 0.3333, 0.6667, 0.3415], ["Si", 0.3333, 0.1667, 0.3415], ["Si", 0.5, 0.5, 0.3415], ["Si", 0.6667, 0.8333, 0.3415], ["Si", 0.5, 1.0, 0.3415], ["Si", 0.6667, 0.3333, 0.3415], ["Si", 0.8333, 0.6667, 0.3415], ["Si", 0.8333, 0.1667, 0.3415], ["C", 0.1667, 0.6667, 0.329], ["C", 0.3333, 0.0, 0.329], ["C", 0.1667, 0.1667, 0.329], ["C", 0.3333, 0.5, 0.329], ["C", 0.5, 0.8333, 0.329], ["C", 0.5, 0.3333, 0.329], ["C", 0.6667, 0.6667, 0.329], ["C", 0.8333, 0.0, 0.329], ["C", 0.6667, 0.1667, 0.329], ["C", 0.8333, 0.5, 0.329], ["C", 0.0, 0.8333, 0.329], ["C", 0.0, 0.3333, 0.329], ["H", 0.1667, 0.6667, 0.308], ["H", 0.3333, 0.0, 0.308], ["H", 0.1667, 0.1667, 0.308], ["H", 0.3333, 0.5, 0.308], ["H", 0.5, 0.8333, 0.308], ["H", 0.5, 0.3333, 0.308], ["H", 0.6667, 0.6667, 0.308], ["H", 0.8333, 0.0, 0.308], ["H", 0.6667, 0.1667, 0.308], ["H", 0.8333, 0.5, 0.308], ["H", 0.0, 0.8333, 0.308], ["H", 0.0, 0.3333, 0.308], ["Si", 0.9997, 0.5037, 0.0003], ["Si", 0.1691, 0.8315, 0.0008], ["Si", 0.9922, 0.9891, 1.0], ["Si", 0.17, 0.3369, 0.9995], ["Si", 0.3299, 0.6657, 0.0003], ["Si", 0.3271, 0.1662, 0.999], ["Si", 0.5076, 0.5059, 0.9992], ["Si", 0.6648, 0.8374, 0.9995], ["Si", 0.4964, 0.0019, 0.0005], ["Si", 0.6667, 0.3305, 0.0002], ["Si", 0.8333, 0.6621, 0.0003], ["Si", 0.8419, 0.1691, 0.0003], ["C", 0.1666, 0.6663, 0.0133], ["C", 0.3314, 0.0023, 0.0126], ["C", 0.1608, 0.1643, 0.0116], ["C", 0.3372, 0.5018, 0.0118], ["C", 0.4965, 0.8337, 0.0119], ["C", 0.4991, 0.3328, 0.011], ["C", 0.6704, 0.6715, 0.0121], ["C", 0.8326, 0.9992, 0.0129], ["C", 0.6691, 0.1655, 0.012], ["C", 0.8309, 0.4967, 0.013], ["C", 0.0008, 0.8288, 0.0123], ["C", 0.0043, 0.3382, 0.0121], ["Si", 0.1665, 0.6664, 0.05], ["Si", 0.3328, 0.0005, 0.0496], ["Si", 0.1651, 0.166, 0.0491], ["Si", 0.3341, 0.5003, 0.0493], ["Si", 0.4992, 0.8332, 0.0493], ["Si", 0.4996, 0.3331, 0.0489], ["Si", 0.6675, 0.6678, 0.0493], ["Si", 0.8331, 0.9997, 0.0496], ["Si", 0.6672, 0.1663, 0.0494], ["Si", 0.8328, 0.4992, 0.0498], ["Si", 0.0001, 0.8324, 0.0496], ["Si", 0.001, 0.3344, 0.0494], ["C", 0.1667, 0.5, 0.0619], ["C", 0.3333, 0.8333, 0.0619], ["C", 0.1667, 1.0, 0.0619], ["C", 0.3333, 0.3333, 0.0619], ["C", 0.5, 0.6667, 0.0619], ["C", 0.5, 0.1667, 0.0619], ["C", 0.6667, 0.5, 0.0619], ["C", 0.8333, 0.8333, 0.0619], ["C", 0.6667, 1.0, 0.0619], ["C", 0.8333, 0.3333, 0.0619], ["C", 0.0, 0.6667, 0.0619], ["C", 0.0, 0.1667, 0.0619], ["Si", 0.1667, 0.5, 0.0992], ["Si", 0.3333, 0.8333, 0.0992], ["Si", 0.1667, 1.0, 0.0992], ["Si", 0.3333, 0.3333, 0.0992], ["Si", 0.5, 0.6667, 0.0992], ["Si", 0.5, 0.1667, 0.0992], ["Si", 0.6667, 0.5, 0.0992], ["Si", 0.8333, 0.8333, 0.0992], ["Si", 0.6667, 1.0, 0.0992], ["Si", 0.8333, 0.3333, 0.0992], ["Si", 0.0, 0.6667, 0.0992], ["Si", 0.0, 0.1667, 0.0992], ["C", 0.1667, 0.6667, 0.1116], ["C", 0.3333, 0.0, 0.1116], ["C", 0.1667, 0.1667, 0.1116], ["C", 0.3333, 0.5, 0.1116], ["C", 0.5, 0.8333, 0.1116], ["C", 0.5, 0.3333, 0.1116], ["C", 0.6667, 0.6667, 0.1116], ["C", 0.8333, 0.0, 0.1116], ["C", 0.6667, 0.1667, 0.1116], ["C", 0.8333, 0.5, 0.1116], ["C", 0.0, 0.8333, 0.1116], ["C", 0.0, 0.3333, 0.1116], ["Si", 0.1667, 0.6667, 0.1488], ["Si", 0.3333, 0.0, 0.1488], ["Si", 0.1667, 0.1667, 0.1488], ["Si", 0.3333, 0.5, 0.1488], ["Si", 0.5, 0.8333, 0.1488], ["Si", 0.5, 0.3333, 0.1488], ["Si", 0.6667, 0.6667, 0.1488], ["Si", 0.8333, 0.0, 0.1488], ["Si", 0.6667, 0.1667, 0.1488], ["Si", 0.8333, 0.5, 0.1488], ["Si", 0.0, 0.8333, 0.1488], ["Si", 0.0, 0.3333, 0.1488], ["C", 1.0, 0.5, 0.1611], ["C", 0.1667, 0.8333, 0.1611], ["C", 0.0, 0.0, 0.1611], ["C", 0.1667, 0.3333, 0.1611], ["C", 0.3333, 0.6667, 0.1611], ["C", 0.3333, 0.1667, 0.1611], ["C", 0.5, 0.5, 0.1611], ["C", 0.6667, 0.8333, 0.1611], ["C", 0.5, 1.0, 0.1611], ["C", 0.6667, 0.3333, 0.1611], ["C", 0.8333, 0.6667, 0.1611], ["C", 0.8333, 0.1667, 0.1611], ["Si", 1.0, 0.5, 0.1984], ["Si", 0.1667, 0.8333, 0.1984], ["Si", 0.0, 0.0, 0.1984], ["Si", 0.1667, 0.3333, 0.1984], ["Si", 0.3333, 0.6667, 0.1984], ["Si", 0.3333, 0.1667, 0.1984], ["Si", 0.5, 0.5, 0.1984], ["Si", 0.6667, 0.8333, 0.1984], ["Si", 0.5, 1.0, 0.1984], ["Si", 0.6667, 0.3333, 0.1984], ["Si", 0.8333, 0.6667, 0.1984], ["Si", 0.8333, 0.1667, 0.1984], ["C", 0.1667, 0.6667, 0.2108], ["C", 0.3333, 0.0, 0.2108], ["C", 0.1667, 0.1667, 0.2108], ["C", 0.3333, 0.5, 0.2108], ["C", 0.5, 0.8333, 0.2108], ["C", 0.5, 0.3333, 0.2108], ["C", 0.6667, 0.6667, 0.2108], ["C", 0.8333, 0.0, 0.2108], ["C", 0.6667, 0.1667, 0.2108], ["C", 0.8333, 0.5, 0.2108], ["C", 0.0, 0.8333, 0.2108], ["C", 0.0, 0.3333, 0.2108], ["H", 0.1667, 0.6667, 0.2319], ["H", 0.3333, 0.0, 0.2319], ["H", 0.1667, 0.1667, 0.2319], ["H", 0.3333, 0.5, 0.2319], ["H", 0.5, 0.8333, 0.2319], ["H", 0.5, 0.3333, 0.2319], ["H", 0.6667, 0.6667, 0.2319], ["H", 0.8333, 0.0, 0.2319], ["H", 0.6667, 0.1667, 0.2319], ["H", 0.8333, 0.5, 0.2319], ["H", 0.0, 0.8333, 0.2319], ["H", 0.0, 0.3333, 0.2319], ["O", 0.2663, 0.5698, 0.7486], ["O", 0.9184, 0.4814, 0.8667], ["O", 0.3686, 0.5686, 0.6969], ["Y", 0.695, 0.1527, 0.5992], ["O", 0.306, 0.3556, 0.9059], ["O", 0.6442, 0.8043, 0.5724], ["O", 0.6435, 0.2846, 0.6328], ["O", 0.185, 0.8248, 0.9682], ["O", 0.7785, 0.7665, 0.6207], ["O", 0.1459, 0.7947, 0.9192], ["O", 0.1236, 0.4364, 0.8739], ["Nb", 0.6005, 0.6573, 0.5988], ["O", 0.0329, 0.9758, 0.6282], ["N", 0.9208, 0.3316, 0.6198], ["Y", 0.3131, 0.0059, 0.9401], ["O", 0.0178, 0.0945, 0.6736], ["Nb", 0.5236, 0.3605, 0.6551], ["Nb", 0.9057, 0.3425, 0.8917], ["O", 0.3296, 0.1809, 0.5714], ["O", 0.0424, 0.0849, 0.87], ["O", 0.3866, 0.4234, 0.6584], ["O", 0.3624, 0.7786, 0.6646], ["Nb", 0.1162, 0.6259, 0.8563], ["O", 0.7569, 0.2773, 0.919], ["Y", 0.1479, 0.5088, 0.6016], ["Y", 0.1391, 0.153, 0.596], ["N", 0.4359, 0.6316, 0.6167], ["O", 0.9948, 0.5088, 0.9184], ["O", 0.7931, 0.05, 0.6488], ["Y", 0.7561, 0.7559, 0.9397], ["N", 0.9997, 0.5233, 0.9663], ["O", 0.8605, 0.8376, 0.8933], ["Nb", 0.1484, 0.6938, 0.6631], ["O", 0.5453, 0.6956, 0.9171], ["O", 0.3047, 0.1565, 0.967], ["Y", 0.2067, 0.0829, 0.6592], ["O", 0.1833, 0.5315, 0.6473], ["O", 0.2015, 0.5847, 0.8262], ["Nb", 0.3478, 0.5353, 0.8329], ["O", 0.4724, 0.9318, 0.9158], ["Nb", 0.1556, 0.6573, 0.9426], ["O", 0.8199, 0.9957, 0.9247], ["Y", 0.6743, 0.0596, 0.9446], ["O", 0.1937, 0.747, 0.6171], ["O", 0.2783, 0.3466, 0.846], ["O", 0.0727, 0.7657, 0.8504], ["Nb", 0.4582, 0.6582, 0.7652], ["O", 0.5107, 0.9605, 0.6204], ["O", 0.9558, 0.608, 0.6423], ["Y", 0.0698, 0.1458, 0.9438], ["O", 0.0036, 0.9766, 0.5724], ["O", 0.8372, 0.1504, 0.5716], ["Nb", 0.8195, 0.4654, 0.943], ["O", 0.5265, 0.5264, 0.9673], ["O", 0.0094, 0.2346, 0.9069], ["Y", 0.569, 0.9714, 0.6631], ["O", 0.446, 0.5723, 0.8002], ["O", 0.1731, 0.8759, 0.6667], ["O", 0.4981, 0.0075, 0.5705], ["O", 0.1869, 0.8575, 0.5725], ["Nb", 0.1727, 0.2896, 0.8801], ["Nb", 0.8428, 0.007, 0.8882], ["Nb", 0.8465, 0.3986, 0.6432], ["O", 0.8544, 0.8103, 0.6811], ["O", 0.0073, 0.5233, 0.573], ["O", 0.9714, 0.9598, 0.968], ["O", 0.5825, 0.649, 0.7407], ["O", 0.5963, 0.4857, 0.6198], ["O", 0.3091, 0.6543, 0.9676], ["Nb", 0.401, 0.6175, 0.6539], ["O", 0.1835, 0.3447, 0.9669], ["Nb", 0.503, 0.332, 0.5929], ["O", 0.8432, 0.3007, 0.675], ["Nb", 0.4567, 0.7772, 0.8963], ["N", 0.3294, 0.6964, 0.5735], ["O", 0.6459, 0.9035, 0.8791], ["Nb", 0.3531, 0.8495, 0.5936], ["N", 0.5037, 0.4883, 0.5733], ["O", 0.4523, 0.6477, 0.8592], ["O", 0.8626, 0.1725, 0.9683], ["O", 0.5141, 0.8376, 0.7694], ["Nb", 0.8333, 0.8928, 0.6514], ["Nb", 0.195, 0.5128, 0.7139], ["O", 0.8278, 0.1761, 0.8712], ["O", 0.0499, 0.3104, 0.7113], ["Y", 0.6427, 0.6632, 0.6992], ["Y", 0.3678, 0.5093, 0.9409], ["O", 0.829, 0.6426, 0.968], ["O", 0.2788, 0.6255, 0.9182], ["N", 0.6418, 0.3085, 0.5747], ["O", 0.2853, 0.7481, 0.8746], ["O", 0.7391, 0.0326, 0.7008], ["O", 0.6541, 0.4837, 0.6791], ["O", 0.7608, 0.5604, 0.9216], ["O", 0.4892, 0.0128, 0.9683], ["N", 0.6056, 0.7685, 0.6625], ["Y", 0.077, 0.8932, 0.8868], ["Y", 0.9891, 0.7726, 0.6016], ["O", 0.6609, 0.8509, 0.9674], ["O", 0.3422, 0.2172, 0.622], ["O", 0.174, 0.0619, 0.916], ["O", 0.8219, 0.6673, 0.573], ["O", 0.1646, 0.3422, 0.5741], ["Nb", 0.9058, 0.1724, 0.6875], ["O", 0.6778, 0.3289, 0.9674], ["O", 0.4356, 0.183, 0.6718], ["N", 0.1164, 0.615, 0.6977]]}, "definitions": "The barrier for holes is the channel's valence edge less the insulator's, and that for electrons is the insulator's conduction edge less the channel's. By our own rule, the glass's valence edge passes over one filled level for every 20 anions, which in oxides usually puts it 0.2 to 0.7 eV under the highest, and with nitrogen can put it further. Its conduction edge passes over up to as many empty levels that are spread over fewer than ten atoms.", "run_times": ["r²SCAN and HSE06 on the channel's crystal (8 atoms): 8 s on 16 vCPUs (Intel Xeon).", "melt, quench and vibrations of the glass with PET-MAD, 6 runs (105 atoms): 1,678 to 1,770 s each on 4 vCPUs (AMD EPYC).", "r²SCAN relaxation of the glass in the DFT code, 6 runs (105 atoms): 185 to 627 s each on 16 vCPUs (AMD EPYC, Intel Xeon).", "levels of the glass in the DFT code, once with HSE06 and twice with dielectric-dependent PBE0, 6 runs (105 atoms): 272 to 821 s each on 16 vCPUs (AMD EPYC, Intel Xeon).", "melt and quench of the insulator on the channel with PET-MAD, 10 runs (275 atoms): 678 to 1,442 s each on 16 vCPUs (AMD EPYC, Intel Xeon).", "r²SCAN relaxation of the stack in the DFT code, 10 runs (371 atoms): 176 to 492 s each on 16 vCPUs (AMD EPYC, Intel Xeon)."]}